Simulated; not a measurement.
{"material": "WNi₄ on N-terminated diamond(001)", "family": "contacts to diamond", "design": {"semiconductor": "diamond", "face": "(001)", "contact": "WNi4", "termination": "N"}, "name": "WNi₄ on N-terminated diamond(001)", "semiconductor": "diamond", "semiconductor_face": "(001)", "contact": "WNi4", "contact_structure": "relaxed from COD 1523560", "contact_space_group": "I4/m", "spin": "none, so any magnetic order is left out", "terminating_element": "N", "segregated_element": null, "method": "Periodic cells of alternating semiconductor and contact, each with two interfaces and its own orientation of the contact, which takes the strain. The learned potential PET-MAD chose each cell's endings and arrangement. Our DFT code then relaxed all but the semiconductor's middle in r²SCAN (PAW, 480 eV). A barrier joins r²SCAN's Fermi level to the bulk's HSE06 band edges through the electrostatic potential in that middle, with spin–orbit coupling in the valence edge. It and the interface energy are means of the cell's two interfaces. The interface energy is against the bulk semiconductor and the strained contact, whose strain energy is the learned potential's, at the chemical potentials given, which are in the middle of any range that is left free, and against the pure element for any added atoms. That with no reservoir has each cell at the potentials that favour it least, of those that the two crystals allow. A relaxation has settled once its forces are under 0.12 eV/Å and the next step promises under 0.03 eV, or once they are under 0.35 eV/Å and two steps have gained under 0.03 eV.", "check_against_measurements": {"summary": "This method failed its comparison with measurements on such contacts. Against published hole barriers of 38 contacts on bare or terminated diamond, it was 0.62 eV off (root mean square), and 0.31 eV too high on average. The difference between two contacts or terminations was 0.66 eV off, which ties with the 0.67 eV of predicting none. Compounds and interface energies are unchecked. That comparison came before terminated faces were made to keep their order, and a rerun of most of those cases was no better. The calculated gap is 5.30 eV, against a measured 5.47 (as quoted by Baumann and Nemanich, Journal of Applied Physics 83, 2072, 1998). So these values are this method's, and aren't known to be a real contact's.", "properties": {}}, "notes": ["with one cell, the barrier is that of the arrangement found, and another search could give a different one", "every interface is clean and at 0 K; the search lets the outer 3 to 4 Å of each crystal mix, which for a reactive metal can take up most or all of the contact, as that may be only 11 Å thick", "the search is short and can miss the lowest arrangement, and the barriers have no image lowering or band bending", "the k-mesh is shifted to leave out the zone's centre, so states at a band's very edge aren't sampled; a negative barrier means that the Fermi level lies in the band, and its size is rough", "VASP supplied the band edges' small steps from the k-mesh to the true extrema, and the spin–orbit shift", "each face has one terminating atom for each of its outer atoms, and the search favoured arrangements that keep that layer on it under the contact"], "electron_barrier_eV": 2.51, "hole_barrier_eV": 2.79, "hse06_band_gap_eV": 5.3, "interface_energy_J_per_m2": 2.46, "interface_energy_with_no_reservoir_J_per_m2": 2.46, "values_are": "means over the cells", "cells_without_a_result": 0, "barrier_standard_error_eV": 0.17, "barrier_standard_error_is": "from the 0.17 eV by which such a contact's cells usually scatter", "chemical_potentials_against_the_elements_eV": {"C": 0.0, "W": -0.15, "Ni": -0.04}, "cells": [{"contact_face": "(001)", "contact_strains_percent": [-0.9, -0.9], "area_angstrom2": 31.7, "formula": "C85N10Ni32W8", "electron_barrier_eV": 2.51, "hole_barrier_eV": 2.79, "interface_energy_J_per_m2": 2.46, "k_mesh": [6, 6, 1], "largest_force_eV_per_angstrom": 0.331, "relaxation_settled": true, "thickest_mixed_layer_angstrom": 0.0, "contact_atoms": 40, "contact_atoms_over_3.6_angstrom_from_the_semiconductors": 30, "structure_from_the_learned_potential": {"lattice_angstrom": [[-5.035, -2.518, 0.0], [2.518, -5.035, 0.0], [-1.262, 1.265, 31.387]], "species": ["W", "Ni", "Ni", "Ni", "Ni", "W", "Ni", "Ni", "Ni", "Ni", "N", "N", "N", "N", "N", "C", "C", "C", "C", "C", "C", "C", "C", "C", "C", "C", "C", "C", "C", "C", "C", "C", "C", "C", "C", "C", "C", "C", "C", "C", "C", "C", "C", "C", "C", "C", "C", "C", "C", "C", "C", "C", "C", "C", "C", "C", "C", "C", "C", "C", "C", "C", "C", "C", "C", "C", "C", "C", "C", "C", "C", "C", "C", "C", "C", "C", "C", "C", "C", "C", "C", "C", "C", "C", "C", "C", "C", "C", "C", "C", "C", "C", "C", "C", "C", "C", "C", "C", "C", "C", "N", "N", "N", "N", "N", "Ni", "Ni", "Ni", "Ni", "W", "Ni", "Ni", "Ni", "Ni", "W", "W", "Ni", "Ni", "Ni", "Ni", "W", "Ni", "Ni", "Ni", "Ni", "W", "Ni", "Ni", "Ni", "Ni", "W", "Ni", "Ni", "Ni", "Ni"], "cartesian_positions_angstrom": [[0.002, -2.53, -11.303], [-2.492, -2.552, -11.221], [-2.543, -5.026, -11.222], [-0.036, -0.04, -11.21], [0.036, -5.017, -11.211], [-1.258, -6.306, -9.612], [-1.254, -3.766, -9.399], [-3.783, -3.812, -9.398], [-1.304, -1.287, -9.357], [1.299, -3.777, -9.352], [-3.78, -5.045, -7.961], [-1.26, -2.536, -7.958], [1.255, -5.056, -7.96], [-1.261, -5.038, -7.958], [-3.779, -2.535, -7.958], [-0.001, -2.516, -7.121], [-2.519, -5.03, -7.114], [-0.006, -5.029, -7.116], [-2.523, -2.526, -7.112], [-0.0, -0.013, -7.116], [-0.0, -3.776, -6.229], [-2.524, -6.298, -6.227], [-2.522, -3.782, -6.22], [-0.007, -1.26, -6.225], [-2.52, -1.26, -6.226], [-1.26, -3.782, -5.337], [-1.264, -1.263, -5.329], [-3.783, -3.777, -5.344], [1.257, -3.778, -5.332], [-1.264, -6.299, -5.344], [-3.778, -2.522, -4.452], [-3.775, -5.031, -4.451], [-1.259, -5.043, -4.452], [1.26, -5.036, -4.444], [-1.259, -2.528, -4.445], [0.0, -5.036, -3.561], [0.0, -2.518, -3.561], [0.0, 0.0, -3.561], [-2.518, -5.036, -3.561], [-2.518, -2.518, -3.561], [0.0, -3.777, -2.67], [0.0, -1.259, -2.67], [-2.518, -6.294, -2.67], [-2.518, -3.777, -2.67], [-2.518, -1.259, -2.67], [-1.259, -1.259, -1.78], [1.259, -3.777, -1.78], [-3.777, -3.777, -1.78], [-1.259, -6.294, -1.78], [-1.259, -3.777, -1.78], [1.259, -5.036, -0.89], [1.259, -2.518, -0.89], [-3.777, -2.518, -0.89], [-1.259, -5.036, -0.89], [-1.259, -2.518, -0.89], [0.0, -2.518, 0.0], [0.0, 0.0, 0.0], [-2.518, -5.036, 0.0], [-2.518, -2.518, 0.0], [0.0, -5.036, 0.0], [0.0, -1.259, 0.89], [-2.518, -6.294, 0.89], [-2.518, -3.777, 0.89], [-2.518, -1.259, 0.89], [0.0, -3.777, 0.89], [1.259, -3.777, 1.78], [-3.777, -3.777, 1.78], [-1.259, -6.294, 1.78], [-1.259, -3.777, 1.78], [-1.259, -1.259, 1.78], [1.259, -2.518, 2.67], [-3.777, -2.518, 2.67], [-1.259, -5.036, 2.67], [-1.259, -2.518, 2.67], [1.259, -5.036, 2.67], [2.518, -5.036, 3.561], [-2.518, -5.036, 3.561], [-2.518, -2.518, 3.561], [0.0, -5.036, 3.561], [0.0, -2.518, 3.561], [-2.515, -1.258, 4.442], [-2.518, -3.779, 4.445], [-0.002, -1.259, 4.445], [-2.516, -6.293, 4.448], [-0.003, -3.778, 4.449], [-1.253, -6.297, 5.334], [-1.26, -1.254, 5.338], [-3.778, -3.776, 5.335], [1.26, -3.77, 5.336], [-1.263, -3.78, 5.339], [-3.776, -2.518, 6.224], [1.258, -2.514, 6.231], [1.259, -5.028, 6.224], [-1.257, -2.516, 6.224], [-1.26, -5.039, 6.226], [-2.52, -2.516, 7.118], [-0.004, -5.034, 7.114], [0.004, -2.51, 7.116], [-5.03, -2.519, 7.114], [-2.518, -5.037, 7.127], [-2.522, -1.254, 7.958], [0.006, -1.257, 7.962], [-2.513, -6.297, 7.963], [-2.522, -3.776, 7.964], [0.002, -3.772, 7.964], [-1.274, -3.73, 9.356], [1.275, -3.818, 9.358], [-1.282, -6.286, 9.402], [-3.753, -3.782, 9.401], [-1.26, -1.259, 9.618], [-0.032, -5.001, 11.214], [0.027, -2.557, 11.214], [-2.542, -2.546, 11.224], [-2.497, -7.528, 11.225], [-2.518, -5.038, 11.307], [-1.26, -1.261, 13.017], [-3.796, -3.771, 13.028], [-1.244, -6.306, 13.028], [-1.253, -3.764, 13.027], [1.25, -3.792, 13.026], [-2.519, -5.038, 14.808], [-0.006, -5.032, 14.804], [0.002, -2.528, 14.804], [-5.031, -2.516, 14.806], [-2.526, -2.525, 14.805], [-1.26, -1.262, 16.582], [-3.783, -3.775, 16.586], [-1.257, -6.306, 16.586], [-1.254, -3.776, 16.587], [1.25, -3.783, 16.587], [-2.52, -5.04, 18.373], [-0.016, -5.033, 18.365], [0.012, -2.531, 18.364], [-5.03, -2.506, 18.364], [-2.528, -2.538, 18.363]]}, "structure_relaxed_in_r2scan": {"lattice_angstrom": [[-5.035, -2.518, 0.0], [2.518, -5.035, 0.0], [-1.259, 1.257, 31.435]], "species": ["W", "Ni", "Ni", "Ni", "Ni", "W", "Ni", "Ni", "Ni", "Ni", "N", "N", "N", "N", "N", "C", "C", "C", "C", "C", "C", "C", "C", "C", "C", "C", "C", "C", "C", "C", "C", "C", "C", "C", "C", "C", "C", "C", "C", "C", "C", "C", "C", "C", "C", "C", "C", "C", "C", "C", "C", "C", "C", "C", "C", "C", "C", "C", "C", "C", "C", "C", "C", "C", "C", "C", "C", "C", "C", "C", "C", "C", "C", "C", "C", "C", "C", "C", "C", "C", "C", "C", "C", "C", "C", "C", "C", "C", "C", "C", "C", "C", "C", "C", "C", "C", "C", "C", "C", "C", "N", "N", "N", "N", "N", "Ni", "Ni", "Ni", "Ni", "W", "Ni", "Ni", "Ni", "Ni", "W", "W", "Ni", "Ni", "Ni", "Ni", "W", "Ni", "Ni", "Ni", "Ni", "W", "Ni", "Ni", "Ni", "Ni", "W", "Ni", "Ni", "Ni", "Ni"], "cartesian_positions_angstrom": [[-0.002, -2.517, -11.343], [-2.503, -2.542, -11.249], [-2.536, -5.01, -11.25], [-0.042, -0.012, -11.223], [0.038, -5.022, -11.224], [-1.261, -6.293, -9.647], [-1.25, -3.753, -9.419], [-3.789, -3.796, -9.419], [-1.294, -1.286, -9.375], [1.291, -3.743, -9.375], [-3.774, -5.027, -7.963], [-1.258, -2.517, -7.966], [1.261, -5.028, -7.978], [-1.269, -5.031, -7.959], [-3.773, -2.522, -7.958], [-0.001, -2.52, -7.124], [-2.52, -5.031, -7.117], [-0.002, -5.029, -7.134], [-2.514, -2.521, -7.125], [-0.001, -0.005, -7.127], [-0.007, -3.782, -6.227], [-2.526, -6.293, -6.233], [-2.52, -3.772, -6.222], [-0.004, -1.258, -6.226], [-2.513, -1.259, -6.235], [-1.26, -3.776, -5.338], [-1.26, -1.262, -5.341], [-3.78, -3.773, -5.337], [1.254, -3.779, -5.341], [-1.262, -6.29, -5.346], [-3.773, -2.514, -4.446], [-3.778, -5.035, -4.45], [-1.258, -5.03, -4.445], [1.256, -5.042, -4.452], [-1.26, -2.517, -4.452], [0.0, -5.036, -3.561], [0.0, -2.518, -3.561], [0.0, 0.0, -3.561], [-2.518, -5.036, -3.561], [-2.518, -2.518, -3.561], [0.0, -3.777, -2.67], [0.0, -1.259, -2.67], [-2.518, -6.294, -2.67], [-2.518, -3.777, -2.67], [-2.518, -1.259, -2.67], [-1.259, -1.259, -1.78], [1.259, -3.777, -1.78], [-3.777, -3.777, -1.78], [-1.259, -6.294, -1.78], [-1.259, -3.777, -1.78], [1.259, -5.036, -0.89], [1.259, -2.518, -0.89], [-3.777, -2.518, -0.89], [-1.259, -5.036, -0.89], [-1.259, -2.518, -0.89], [0.0, -2.518, 0.0], [0.0, 0.0, 0.0], [-2.518, -5.036, 0.0], [-2.518, -2.518, 0.0], [0.0, -5.036, 0.0], [0.0, -1.259, 0.89], [-2.518, -6.294, 0.89], [-2.518, -3.777, 0.89], [-2.518, -1.259, 0.89], [0.0, -3.777, 0.89], [1.259, -3.777, 1.78], [-3.777, -3.777, 1.78], [-1.259, -6.294, 1.78], [-1.259, -3.777, 1.78], [-1.259, -1.259, 1.78], [1.259, -2.518, 2.67], [-3.777, -2.518, 2.67], [-1.259, -5.036, 2.67], [-1.259, -2.518, 2.67], [1.259, -5.036, 2.67], [2.518, -5.036, 3.561], [-2.518, -5.036, 3.561], [-2.518, -2.518, 3.561], [0.0, -5.036, 3.561], [0.0, -2.518, 3.561], [-2.521, -1.261, 4.45], [-2.516, -3.774, 4.449], [-0.003, -1.258, 4.452], [-2.519, -6.296, 4.449], [0.003, -3.776, 4.45], [-1.262, -6.291, 5.34], [-1.263, -1.26, 5.343], [-3.775, -3.778, 5.338], [1.259, -3.777, 5.345], [-1.257, -3.776, 5.342], [-3.778, -2.517, 6.226], [1.261, -2.515, 6.23], [1.253, -5.037, 6.236], [-1.26, -2.518, 6.235], [-1.259, -5.035, 6.231], [-2.52, -2.519, 7.12], [-0.01, -5.037, 7.131], [0.007, -2.521, 7.126], [-5.036, -2.513, 7.12], [-2.517, -5.033, 7.126], [-2.523, -1.266, 7.958], [0.002, -1.254, 7.953], [-2.519, -6.291, 7.963], [-2.516, -3.776, 7.963], [-0.003, -3.777, 7.977], [-1.289, -3.742, 9.374], [1.287, -3.809, 9.372], [-1.282, -6.283, 9.416], [-3.756, -3.786, 9.415], [-1.26, -1.258, 9.642], [-0.015, -4.995, 11.217], [0.012, -2.558, 11.217], [-2.544, -2.534, 11.243], [-2.494, -7.536, 11.243], [-2.519, -5.035, 11.336], [-1.261, -1.259, 13.055], [-3.795, -3.778, 13.051], [-1.244, -6.294, 13.051], [-1.26, -3.767, 13.032], [1.257, -3.786, 13.032], [-2.52, -5.036, 14.832], [-0.001, -5.035, 14.816], [-0.003, -2.519, 14.816], [-5.038, -2.516, 14.82], [-2.519, -2.52, 14.82], [-1.261, -1.26, 16.591], [-3.781, -3.778, 16.602], [-1.259, -6.294, 16.602], [-1.26, -3.778, 16.608], [1.256, -3.776, 16.608], [-2.52, -5.036, 18.37], [-0.011, -5.036, 18.392], [0.007, -2.519, 18.392], [-5.039, -2.502, 18.373], [-2.519, -2.535, 18.374]]}}], "run_times": ["structure search with the learned potential PET-MAD, 2 runs (133 to 135 atoms): 1,156 to 1,161 s each on 16 vCPUs (AMD EPYC).", "r²SCAN relaxation in our DFT code (135 atoms): 676 s on 16 vCPUs (Intel Xeon).", "r²SCAN single point in our DFT code (135 atoms): 1,702 s on 16 vCPUs (Intel Xeon)."]}